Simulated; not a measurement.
{"formula": "Zr4CS5", "space_group": "C2/m", "property": "plasma frequency and Fermi velocity", "method": {"name": "r²SCAN", "program": "The DFT code and BoltzTraP2 26.3.1", "known_error": "In our tests on 28 metals, its plasma frequencies missed the measured ones by 13% in the median and were mostly too high, most of all in the magnets Fe and FeSn, at 1.7 and 2.6 times the measured."}, "notes": ["BoltzTraP2 interpolated the bands from 2269 irreducible k-points. The sums over the Fermi surface are at 300 K, without spin–orbit coupling. The plasma frequency is Drude's, unscreened. All electrons are taken to have one mean free path λ, which isn't calculated. Correlations that make electrons heavier are left out."], "values": {"plasma_frequency_eV": 3.17, "rms_fermi_velocity_1e5_m_per_s": 4.79, "resistivity_times_mean_free_path_1e-16_ohm_m2": 25.3, "lowest_plasma_frequency_eV": 2.1, "highest_plasma_frequency_eV": 4.17, "resistivity_times_mean_free_path_along_best_axis_1e-16_ohm_m2": 16.3, "resistivity_times_mean_free_path_along_worst_axis_1e-16_ohm_m2": 54.9}, "structure": {"cell": {"a": 15.675, "b": 3.555, "c": 7.168, "beta": 102.69}, "sites": [["Zr", "4i", 0.1537, 0, 0.0801], ["Zr", "4i", 0.4995, 0, 0.2289], ["C", "2a", 0, 0, 0], ["S", "2c", 0, 0, 0.5], ["S", "4i", 0.3306, 0, 0.1728], ["S", "4i", 0.3357, 0, 0.6671]], "relaxed_in": "r²SCAN", "starting_structure": "a calculated one from the Alexandria database"}, "ground_state": {"method": "r²SCAN", "program": "dft", "energy_above_hull_meV_per_atom": 44, "magnetic_order": "none"}, "notes_on_the_results": {"notes": ["The plasma frequency is 4.17 eV along b, 2.90 at 17° from a and 2.10 at 17° from the normal to the ab plane, with a root mean square of 3.17. On their own k-mesh, these sums have 0.33 states per eV and atom at the Fermi level.", "The resistivity times λ is 16.3 × 10⁻¹⁶ Ω m² along b, 25.7 at 9° from a and 54.9 at 9° from the normal to the ab plane, with a harmonic mean of 25.3."]}, "run_times": {"this_property": ["r²SCAN single point with band energies, 8 runs (10 atoms, 240 k-points): from 8 s (bands at 128 k-points) to 33 s (bands at 1,135 k-points) on 16 vCPUs, summing to 2.4 min.", "BoltzTraP2, band interpolation and Boltzmann transport, 4 runs (10 atoms, 3 bands): from 4 s (128 irreducible k-points) to 28 s (2,269 irreducible k-points) on 4 vCPUs (AMD EPYC), summing to 43 s.", "Together these used 40 vCPU-minutes."]}}